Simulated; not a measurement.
{"formula": "MgInGa2", "space_group": "P4/mmm", "property": "electric field gradients and quadrupole couplings", "method": {"name": "r²SCAN", "program": "dft", "known_error": "In our tests on 74 crystals, 83 quadrupole couplings of various elements lay typically 10% from the measured ones, and within 25% four times in five, though small ones can be far off."}, "notes": ["The gradients are for atoms at rest. Vzz is the tensor's principal value of largest size. A coupling is the size of eQVzz/h, for the isotope's tabulated quadrupole moment Q (Stone, IAEA, INDC(NDS)-0833, 2021).", "Spin–orbit coupling is left out, which can move the gradients at and beside In. In our tests it moved some heavy elements' by next to nothing, and Bi's in Bi₂Se₃ by over half."], "caution": "Some of these results are doubtful; see the notes after them.", "values": {"sites": {"Mg": {"Vzz_1e21_V_per_m2": -0.03}, "In": {"Vzz_1e21_V_per_m2": 2.97, "asymmetry": 0.0, "isotope": "115In", "quadrupole_coupling_size_MHz": 55.5, "highest_NQR_line_MHz": 9.25}, "Ga": {"Vzz_1e21_V_per_m2": 2.47, "asymmetry": 0.63, "Vzz_axis": "at right angles to c", "isotope": "69Ga", "quadrupole_coupling_size_MHz": 10.2, "highest_NQR_line_MHz": 5.44}}}, "structure": {"cell": {"a": 4.38, "c": 4.181}, "sites": [["Mg", "1a", 0, 0, 0], ["In", "1c", 0.5, 0.5, 0], ["Ga", "2e", 0, 0.5, 0.5]], "relaxed_in": "r²SCAN", "starting_structure": "a calculated one from the Alexandria database"}, "ground_state": {"method": "r²SCAN", "program": "dft", "energy_above_hull_meV_per_atom": 92, "magnetic_order": "none"}, "notes_on_the_results": {"notes": ["By Löwdin's projections, Ga's p orbital along the axis of Vzz holds 0.61 electrons, and the two across it 0.79 each on average. These counts move charge from anions to cations, so they compare only between sites with like neighbours, and to about 0.03 electron. In our tests an imbalance of under 0.2 electron followed the gradient poorly.", "At Mg and In, a coarser mesh of k-points may change the gradient by up to a quarter, or by 0.04 × 10²¹ V/m² where it is small.", "At Mg the asymmetry comes out as 0.00, and 25Mg's coupling and highest NQR line as 0.122 and 0.037 MHz. Only Vzz is given as a value, and it shows only that the gradient is near zero, since in a metal so small a one may be mostly the k-mesh's noise."]}, "run_times": {"this_property": ["r²SCAN single point with electric field gradients (4 atoms, 12,312 k-points): 13 s on 16 vCPUs (AMD EPYC).", "r²SCAN single point with electric field gradients (4 atoms, 4,732 k-points): 18 s on 4 vCPUs (AMD EPYC).", "r²SCAN single point (4 atoms, 2,592 k-points): 18 s on 4 vCPUs (AMD EPYC).", "Together these used 5.9 vCPU-minutes."]}}